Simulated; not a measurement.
{"property": "adsorption energy", "adsorbate": "Pt(MeCp)Me3", "adsorbate_name": "trimethyl(methylcyclopentadienyl)platinum", "adsorbate_formula": "C9H16Pt", "surface": "bare Mo(110)", "series": ["Adsorption of Pt(MeCp)Me3 on the close-packed faces of bare metals, changing the metal", "Adsorption of Pt(MeCp)Me3 on the metals, nitrides and oxides that meet in selective deposition, changing the surface"], "definition": "The energy of the slab with one adsorbate, less those of the relaxed clean slab and the free adsorbate, so that a negative one means binding. It has no zero-point, thermal or spin–orbit term.", "method": "Plane-wave PAW DFT, with a dipole correction and Gaussian smearing of 0.2 eV, extrapolated to none. r²SCAN+rVV10 relaxed the slabs at a cutoff of 570 eV with a Γ-centred 3×3 mesh. rev-vdW-DF2 and vdW-DF2 each relaxed the lowest structure and its references again, with no search of its own (so a looser form may be lower in it) and with the slab scaled to its own lattice, at 510 eV (570 for vdW-DF2). The free adsorbate is in a box, at Γ with 0.01 eV of smearing, relaxed from a conformer that the learned potential OrbMol chose. The DFT code's cutoffs are the middle of a smooth edge, and its single points have its search for lower electronic states. The slab's runs have no spin.", "slab": "The slab was cut from the bulk crystal, with 4 atomic layers. The lowest 2 are held at the bulk's places. Its cell has 64 Mo, and one adsorbate on one side, which is 0.89 per nm².", "search": "The learned potential PET-MAD with D3 and another learned potential proposed poses from 240 starts and 48 further moves. DFT took a few steps in 14 trials, and went on to relax 3. The search was for the whole molecule, and didn't look for its reactions, whose products may lie much lower. A further search with PET-MAD, from 80 more starts, let the molecule's ligands slip on its metal, and DFT's trials include its best whole poses. Starts were put in contact, so a barrier may lie between the gas and a structure here.", "known_errors": "Against 16 measured energies of NH₃ and small organic molecules on Cu, Ag, Au and Pt, r²SCAN+rVV10 failed our check. It missed them by 0.22 eV on average (31% of their mean), always binding too strongly, and changes between like cases by 0.22 eV (42%). The other methods' errors in the energies were 11% in rev-vdW-DF2, 34% in vdW-DF2 and 55% in RPBE (4 cases). None of those adsorbates had Pt. Against the RPA on its own structures, on Cu, Ru, Mo and TiN, r²SCAN+rVV10 bound molecules more strongly by 0.42 eV on average (44%, in 38 cases), and atoms and radicals by 0.45 eV (12%, in 17). rev-vdW-DF2 did so by 21% and 13%. In 70 random cases, two searches that were at least as thorough as this one differed by over 0.05 eV in five (by up to 1.2 eV, or about 50%), and in a sixth only one of them found a minimum with the molecule whole. So a lower structure is missed in a few per cent or more. In 25 cases, 1.3 to 2 times the area moved the energy by 0.02 eV on average (1%), and 0.19 at most. On ten metallic faces two more held layers moved CO's and O's energies by 0.06 eV on average (2%), and by 0.13 at most.", "notes": ["A ligand has slipped or loosened, so that 4 of the molecule's 8 Pt–C bonds are still near a normal length."], "doubts": ["Some of these results are doubtful; see the notes after them."], "adsorption_energy_eV": {"r²SCAN+rVV10": -5.05, "rev-vdW-DF2": -4.54, "vdW-DF2": null}, "why_null": {"vdW-DF2": "It didn't keep this form in that functional. It is split into C3H9Pt (bonded to the surface's Mo) and C6H7 (bonded to the surface's Mo). Within the adsorbate 5 Pt–C bonds opened."}, "agreement": "The 2 functionals agree on the sign. They span 0.51 eV, or 10% of r²SCAN+rVV10's value.", "in_r²SCAN+rVV10": {"geometry": {"about": "A bond here is a distance within 0.4 Å of the sum of two covalent radii, or 0.3 Å with H.", "binding": "Its Pt is bonded to 4 Mo of the surface; 6 of its C are each bonded to 1 Mo of the surface; 1 of its C is bonded to 3 Mo of the surface; 2 of its H are each bonded to 1 Mo of the surface. Within the adsorbate 4 Pt–C bonds opened.", "bonds_to_the_surface": {"adsorbate Pt (which had bonds to 8 C) to surface Mo": {"ang": [2.64, 2.75, 2.99, 2.99], "bond_index_ICOBI": [0.32, 0.17, 0.13, 0.13]}, "adsorbate C (which had bonds to 2 C, 1 H and 1 Pt) to surface Mo": {"ang": [2.17, 2.3, 2.3, 2.4, 2.51, 2.53], "bond_index_ICOBI": [0.48, 0.42, 0.35, 0.28, 0.2, 0.19]}, "adsorbate H (which had bonds to 1 C) to surface Mo": {"ang": [1.99, 2.02], "bond_index_ICOBI": [0.09, 0.09]}, "adsorbate C (which had bonds to 3 H and 1 Pt) to surface Mo": {"ang": [2.46, 2.5], "bond_index_ICOBI": [0.25, 0.22]}, "adsorbate C (which had bonds to 3 C and 1 Pt) to surface Mo": {"ang": [2.67], "bond_index_ICOBI": [0.16]}}, "height_of_its_lowest_C_over_the_outermost_Mo_ang": 1.87, "its_most_changed_bonds_free_and_adsorbed_ang": {"Pt–C": [[2.327, 4.659], [2.349, 4.603], [2.325, 3.457], [2.332, 3.362]], "C–C": [[1.413, 1.518], [1.434, 1.499], [1.431, 1.48], [1.421, 1.446]], "C–H": [[1.089, 1.153], [1.092, 1.147], [1.079, 1.111], [1.079, 1.108]]}, "largest_move_in_the_slab_but_for_H_ang": {"Mo": 0.15}, "shortest_distance_to_its_periodic_images_ang": 3.27}, "parts_of_the_energy_eV": {"straining_the_slab": 0.4, "straining_the_adsorbate": 6.63, "between_its_periodic_images_without_the_slab": -0.03, "joining_the_two_in_those_shapes": -12.05}, "rVV10's_term_within_the_whole_eV": -1.23, "bader_charges_e": {"net_on_the_adsorbate's_atoms": -1.93, "at_its_closest_bonds_before_and_after": {"adsorbate Pt (which had bonds to 8 C)": [0.55, 0.03], "adsorbate H (which had bonds to 1 C)": [-0.01, -0.07], "adsorbate C (which had bonds to 3 H and 1 Pt)": [-0.07, -0.29], "adsorbate C (which had bonds to 2 C, 1 H and 1 Pt)": [-0.12, -0.22]}}, "dipole_of_the_free_adsorbate_debye": 1.8, "work_function_clean_and_covered_eV": [4.74, 3.59], "d_band_centre_of_the_clean_site_from_the_fermi_level_eV": {"Mo": -0.22}, "other_relaxed_structures": [{"binding": "Its Pt is bonded to 3 Mo of the surface; 1 of its C is bonded to 3 Mo of the surface; 3 of its C are each bonded to 1 Mo of the surface; 3 of its H are each bonded to 1 Mo of the surface; 1 of its C is bonded to 2 Mo of the surface. Within the adsorbate 4 Pt–C bonds opened.", "closest_bonds": ["adsorbate Pt (which had bonds to 8 C) to surface Mo, 2.66 Å", "adsorbate Pt (which had bonds to 8 C) to surface Mo, 2.69 Å"], "energy_from_the_same_zero_eV": -4.03}, {"binding": "It is split into C3H9Pt (bonded to the surface's Mo) and C6H7 (bonded to the surface's Mo). Within the adsorbate 5 Pt–C bonds opened.", "energy_from_the_same_zero_eV": -3.99}], "structure": {"about": "In Å, from the slab's nearest atom, with z along the outward normal.", "cell_ang": [[10.891, 0.0, 0.0], [-3.63, 10.268, 0.0], [0.0, 0.0, 28.0]], "adsorbate": ["Pt -1.89 1.16 2.02", "C 0.96 4.85 2.07", "C -0.33 5.49 2.16", "C -0.51 6.84 2.78", "C -1.36 4.48 2.12", "C -0.72 3.12 2.17", "C 0.71 3.42 1.75", "H 1.84 5.20 2.60", "H -0.16 6.82 3.82", "H -1.55 7.16 2.76", "H 0.10 7.63 2.29", "H -2.30 4.66 2.63", "H -0.74 2.69 3.19", "H 1.49 2.71 2.08", "C -3.63 2.26 2.47", "H -4.03 3.15 1.86", "H -3.33 2.81 3.37", "H -4.48 1.64 2.71", "C -2.90 -0.47 2.89", "H -3.96 -0.51 2.67", "H -2.78 -0.27 3.97", "H -2.45 -1.44 2.67", "C -0.11 0.07 2.46", "H -0.34 -0.92 2.86", "H 0.83 -0.08 1.81", "H 0.35 0.67 3.25"], "nearest_atoms_of_the_slab": ["Mo 0.00 0.00 0.00", "Mo -3.60 2.52 -0.02", "Mo 0.94 5.12 -0.08", "Mo 1.89 2.52 -0.14", "Mo -1.79 5.15 -0.04", "Mo -0.85 2.62 -0.08", "Mo 0.01 7.70 -0.15", "Mo -2.74 -0.11 -0.14", "Mo 2.72 -0.01 -0.17", "Mo -4.52 5.08 -0.17", "Mo -1.81 -2.61 -0.16", "Mo -6.34 2.52 -0.17", "Mo 0.90 -2.60 -0.19", "Mo -5.44 -0.05 -0.17", "Mo 3.68 5.10 -0.16", "Mo -4.52 -2.62 -0.19"]}}, "as_the_other_functionals_relaxed_it": {"rev-vdW-DF2": {"lattice_longer_by_percent": 0.1, "bond_from_its_Pt_to_Mo_ang": 2.64}}, "orbital_levels_from_the_vacuum_eV": {"about": "An empty level within 1.2 eV of the vacuum is left out.", "r²SCAN+rVV10": {"free_adsorbate": {"highest_filled": -5.28}}}, "notes_on_the_results": {"doubts": ["It counts as whole, but has 4 Pt–C bonds stretched by over 18%, and so has gone part of the way to a reaction."]}, "runs_below": "They are those on the slab with its adsorbate, and any that ran out of memory. The references' had like inputs, and are left out with their warnings. The first steps were stopped after six on purpose, which the DFT code can call a failure.", "run_times": ["relaxations with a learned potential, and not DFT (90 atoms): 14 s on one shared H100.", "search for poses with the learned potential PET-MAD-S 1.6.0 and D3, 2 runs (90 atoms): 965 to 1,074 s each on 16 vCPUs (AMD EPYC).", "r²SCAN+rVV10 first steps from several poses in the DFT code, 4 runs (90 atoms): 1,047 to 3,409 s each on 8 vCPUs (AMD EPYC, Intel Xeon).", "r²SCAN+rVV10 relaxation, 3 runs (90 atoms): 964 to 1,011 s each on 8 vCPUs (AMD EPYC, Intel Xeon).", "run in the DFT code that needed more memory, 2 runs: 310 to 496 s each on 8 vCPUs (AMD EPYC).", "r²SCAN+rVV10 single point (90 atoms): 406 s on 16 vCPUs (AMD EPYC).", "r²SCAN+rVV10 single point, 2 runs (90 atoms): 423 to 584 s each on 8 vCPUs (AMD EPYC).", "rev-vdW-DF2 relaxation (90 atoms): 1,047 s on 8 vCPUs (Intel Xeon).", "rev-vdW-DF2 single point (90 atoms): 130 s on 8 vCPUs (AMD EPYC).", "vdW-DF2 relaxation (90 atoms): 3,445 s on 8 vCPUs (Intel Xeon).", "vdW-DF2 single point (90 atoms): 168 s on 16 vCPUs (Intel Xeon)."]}